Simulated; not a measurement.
{"formula": "CaNi6B4", "space_group": "P-3m1", "property": "optical response and colour of a metal", "method": {"name": "r²SCAN", "program": "dft", "known_error": "In our tests on 21 metals, its reflectance near 633 nm missed the measured one by 4 percentage points in the median, but by 19 to 28 in copper, TiN and AuAl₂, and in an earlier test by 38 in VN."}, "notes": ["The spectrum is that of independent particles, without local fields or spin–orbit coupling. The free electrons' damping isn't calculated, but taken as 0.1 eV. The transitions between bands are smeared by 0.1 eV, and their lifetimes, which would smooth peaks and dips, are left out.", "A reflectance is a flat surface's at normal incidence, and the colour is that of its mirror reflection in daylight. They and ε are means over polarisations. The film is free-standing and has that mean ε, and the sunlight is AM1.5G. The sphere is far smaller than the wavelength, and a value for a range is a mean over photon energy. The dip is the lowest clear local minimum from 390 to 750 nm, and its place is only rough.", "The lowest plasmon is taken as the first energy at which ε₁ rises through zero with an ε₂ under 2, or under 5 if that zero is sharp. The strongest peak of energy loss can lie far higher. Over 8 eV ε₁ often grazes zero, so the plasmon can be many eV wide, and another zero could have counted. Its energy hasn't been tested against measurement."], "structure": {"cell": {"a": 5.57, "c": 4.793}, "sites": [["Ca", "1a", 0, 0, 0], ["Ni", "6i", 0.4786, 0.5214, 0.2519], ["B", "2d", "1/3", "2/3", 0.5667], ["B", "2d", "1/3", "2/3", 0.9337]], "relaxed_in": "r²SCAN", "starting_structure": "a guess, made by putting other elements into another crystal's structure, and relaxing or resizing it with learned potentials"}, "values": {"unscreened_plasma_energy_of_free_electrons_eV": 3.26, "least_unscreened_plasma_energy_over_polarisations_eV": 3.19, "polarisation_of_plasmon_and_onset": "none, as they are those of the mean ε", "lowest_plasmon_eV": 10.32, "interband_onset_eV": null, "reflectance_percent": {"450 nm": 40, "550 nm": 48, "633 nm": 48, "650 nm": 48}, "permittivity_at_633_nm": {"ε1": -0.6, "ε2": 13}, "dip_in_reflectance": {"wavelength_nm": 440, "reflectance_percent": 40}, "interband_ε2": {"0.5 eV": 33, "0.75 eV": 33, "1 eV": 31, "1.25 eV": 27, "1.5 eV": 21, "2 eV": 13, "3 eV": 12, "5 eV": 5.7}, "plasmonic_quality_−ε1/ε2_at_633_nm": 0.05, "colour_CIELAB": {"L*": 74, "a*": -1, "b*": 7, "C*": 7}, "sunlight_absorbed_by_an_opaque_piece_percent": 46, "daylight_through_a_10_nm_film_percent": 35, "width_of_hyperbolic_range_eV": 0.0, "absorption_of_a_small_sphere_in_water_um2_per_um3": {"400 to 700 nm": 20, "700 to 1350 nm": 7.0}, "mean_interband_ε2_from_800_to_2500_nm": 29}, "ground_state": {"method": "r²SCAN", "program": "dft", "energy_above_hull_meV_per_atom": 89, "magnetic_order": "none"}, "notes_on_the_results": {"notes": ["The free electrons' plasma energy is 3.26 eV (3.3 across c and 3.2 along c). The mean ε₁ first rises through zero at 0.72 eV, but with an ε₂ of 35 that is too damped to count as a plasmon. The lowest zero that is sharp, or has little loss, is the plasmon at 10.32 eV.", "Up to 8 eV, the mean ε₂ of the transitions between bands has a local peak of 6.7 at 6.5 eV. It is already over 1 at 0.3 eV, the lowest energy that is looked at, so no onset is given. A clear window, in which it stays under 1 just above the plasmon, is looked for only where the plasmon lies under 5 eV.", "At 633 nm, by axis, ε is −3.6 + 15i across c and 5.4 + 9.7i along c. Depending on the polarisation, it reflects 54% across c and 36% along c, a contrast of 18 points.", "The absorption of a small sphere of it in water has no strong, clear peak between 0.5 and 5 eV, but rises to 75 μm² per μm³ by 5 eV. The sphere's plasmon needs ε₁ near −3.5 and a small ε₂.", "From 1.67 eV to 2.81 eV, ε₁ is negative for one polarisation and positive for another, and that is the widest of several such stretches. But to count as hyperbolic it has to be larger in size than ε₂ in both, and no such range is 0.05 eV wide. Within that stretch it comes nearest at 2.24 eV, where ε is −3.3 + 12i across c and 4.6 + 13i along c."]}, "run_times": {"this_property": ["r²SCAN single point with independent-particle optics (11 atoms, 576 k-points, 144 bands, k·p interpolation between the k-points): 4.5 min on 4 vCPUs (Intel Xeon)."]}}